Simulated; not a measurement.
{"formula": "Cu2IrGa", "space_group": "P4/mmm", "property": "optical response and colour of a metal", "method": {"name": "r²SCAN", "program": "dft", "known_error": "In our tests on 21 metals, its reflectance near 633 nm missed the measured one by 4 percentage points in the median, but by 19 to 28 in copper, TiN and AuAl₂, and in an earlier test by 38 in VN."}, "notes": ["The spectrum is that of independent particles, without local fields or spin–orbit coupling. The free electrons' damping isn't calculated, but taken as 0.1 eV. The transitions between bands are smeared by 0.1 eV, and their lifetimes, which would smooth peaks and dips, are left out.", "A reflectance is a flat surface's at normal incidence, and the colour is that of its mirror reflection in daylight. They and ε are means over polarisations. The film is free-standing and has that mean ε, and the sunlight is AM1.5G. The sphere is far smaller than the wavelength, and a value for a range is a mean over photon energy. The dip is the lowest clear local minimum from 390 to 750 nm, and its place is only rough.", "r²SCAN puts the filled d bands of Cu too high, so any transitions from them begin too low, in a true metal by some tenths of an eV.", "The lowest plasmon is taken as the first energy at which ε₁ rises through zero with an ε₂ under 2, or under 5 if that zero is sharp. The strongest peak of energy loss can lie far higher. Over 8 eV ε₁ often grazes zero, so the plasmon can be many eV wide, and another zero could have counted. Its energy hasn't been tested against measurement."], "structure": {"cell": {"a": 3.635, "c": 3.875}, "sites": [["Cu", "2e", 0, 0.5, 0.5], ["Ir", "1a", 0, 0, 0], ["Ga", "1c", 0.5, 0.5, 0]], "relaxed_in": "r²SCAN", "starting_structure": "a calculated one from the Alexandria database"}, "values": {"unscreened_plasma_energy_of_free_electrons_eV": 5.52, "least_unscreened_plasma_energy_over_polarisations_eV": 3.5, "polarisation_of_plasmon_and_onset": "across c", "lowest_plasmon_eV": 17.79, "interband_onset_eV": null, "reflectance_percent": {"450 nm": 46, "550 nm": 53, "633 nm": 61, "650 nm": 62}, "permittivity_at_633_nm": {"ε1": -7.3, "ε2": 18}, "dip_in_reflectance": {"wavelength_nm": 460, "reflectance_percent": 46}, "interband_ε2": {"0.5 eV": 33, "0.75 eV": 26, "1 eV": 26, "1.25 eV": 29, "1.5 eV": 28, "2 eV": 16, "3 eV": 14, "5 eV": 6.6}, "plasmonic_quality_−ε1/ε2_at_633_nm": 0.41, "colour_CIELAB": {"L*": 78, "a*": 3, "b*": 7, "C*": 8}, "sunlight_absorbed_by_an_opaque_piece_percent": 39, "daylight_through_a_10_nm_film_percent": 29, "width_of_hyperbolic_range_eV": 0.0, "absorption_of_a_small_sphere_in_water_um2_per_um3": {"400 to 700 nm": 17, "700 to 1350 nm": 4.6}, "mean_interband_ε2_from_800_to_2500_nm": 28}, "ground_state": {"method": "r²SCAN", "program": "dft", "energy_above_hull_meV_per_atom": 15, "magnetic_order": "none"}, "notes_on_the_results": {"notes": ["The free electrons' plasma energy is 5.52 eV (6.3 across c and 3.5 along c). The plasmon is given for light polarised across c, where the crystal conducts best. That polarisation's ε₁ first rises through zero at 4.53 eV, but with an ε₂ of 6.9 that is too damped to count as a plasmon. The lowest zero that is sharp, or has little loss, is the plasmon at 17.79 eV.", "Up to 8 eV, the mean ε₂ of the transitions between bands has a local peak of 8.1 at 6.0 eV. For light polarised across c, the ε₂ of the transitions between bands is already over 1 at 0.3 eV, the lowest energy that is looked at, so no onset is given. A clear window, in which it stays under 1 just above the plasmon, is looked for only where the plasmon lies under 5 eV.", "At 633 nm, depending on the polarisation, it reflects 63% across c and 58% along c, a contrast of 5 points.", "Between 0.5 and 5 eV, a small sphere of it in water absorbs with its most prominent peak at 4.64 eV, where its cross-section for each volume is 57 μm² per μm³ and ε is −0.11 + 6.6i for the polarisation that absorbs most. The sphere's plasmon needs ε₁ near −3.5 and a small ε₂.", "From 2.24 eV to 3.57 eV, ε₁ is negative for one polarisation and positive for another, and that is the widest of several such stretches. But to count as hyperbolic it has to be larger in size than ε₂ in both, and no such range is 0.05 eV wide. Within that stretch it comes nearest at 2.54 eV, where ε is −3.4 + 13i across c and 3.0 + 12i along c."]}, "run_times": {"this_property": ["r²SCAN single point with independent-particle optics (4 atoms, 1,134 k-points, 567-point k-mesh for the optics, 58 bands, k·p interpolation between the k-points): 33 s on 4 vCPUs (AMD EPYC)."]}}